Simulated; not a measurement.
{"series": "The ions of TaO(NH2)ₙ, in the gas", "what_changes": "the number of NH2 ligands, n", "about": "These values are gathered from the members' own records, and the series may have further members that aren't given here. A pair of members is compared in the methods that have both. The methods disagree on it if two put it in opposite orders, each by more than any stated margin, and it's otherwise too close to tell if one is within that margin. Signs are counted likewise. A percentage is null where the mean size is within the margin. Agreement between methods doesn't show that they're right.", "quantities": [{"quantity": "the vertical ionisation energy, in eV", "methods_and_checks": ["Single points in PySCF, in a triple-zeta basis with diffuse functions (quadruple zeta for CCSD(T)), on ωB97X-D3(BJ) structures, with a shared spin–orbit shift and, unless the value is vertical, zero-point energy. A member may never have been made. The check that follows covers only the members that are marked as within it. On 24 measured vertical ionisation energies of transition metals' compounds (d⁰ and d¹⁰ halides and oxides, metallocenes and two carbonyls), ωB97M-V is off by a mean of 0.22 eV (2.3%), which passes the limit of 5% that was set beforehand, as do its trends."], "members": [{"member": "TaO", "ωB97M-V": 8.11, "PBE0-D3(BJ)": 7.82, "r²SCAN-D4": 7.79, "B2GP-PLYP-D3(BJ)": 7.88, "CCSD(T)": 7.99}, {"member": "TaO(NH2)", "note": "In ωB97M-V, TaO(NH2) is a mixture of spins (⟨S²⟩ is 0.21, against 0.00 for a pure singlet), and no energy is corrected for that.", "ωB97M-V": 7.37, "PBE0-D3(BJ)": 7.22, "r²SCAN-D4": 7.15, "B2GP-PLYP-D3(BJ)": 7.11, "CCSD(T)": 7.33}, {"member": "TaO(NH2)2", "ωB97M-V": 7.58, "PBE0-D3(BJ)": 7.6, "r²SCAN-D4": 7.62, "B2GP-PLYP-D3(BJ)": 7.48, "CCSD(T)": 7.55}, {"member": "TaO(NH2)3", "note": "In the reference determinant of B2GP-PLYP-D3(BJ), TaO(NH2)3⁺ at the neutral's structure is a mixture of spins (⟨S²⟩ is 0.90, against 0.75 for a pure doublet), which makes B2GP-PLYP-D3(BJ) less sure.", "ωB97M-V": 9.19, "PBE0-D3(BJ)": 8.78, "r²SCAN-D4": 8.52, "B2GP-PLYP-D3(BJ)": 9.0, "CCSD(T)": 9.1}], "agreement": {"margin": 0.05, "all methods": {"on_each_member's_sign": {"agree": 4, "disagree": 0}, "on_each_pair's_order": {"agree": 6, "disagree": 0}}, "PBE0-D3(BJ) against ωB97M-V": {"on_each_member's_sign": {"agree": 4, "disagree": 0}, "on_each_pair's_order": {"agree": 6, "disagree": 0}, "mean_difference": -0.208, "mean_absolute_difference_as_percent_of_the_mean_size": 2.7, "mean_absolute_difference_in_changes_between_members_as_percent_of_their_mean_size": 23.9}, "r²SCAN-D4 against ωB97M-V": {"on_each_member's_sign": {"agree": 4, "disagree": 0}, "on_each_pair's_order": {"agree": 6, "disagree": 0}, "mean_difference": -0.292, "mean_absolute_difference_as_percent_of_the_mean_size": 3.9, "mean_absolute_difference_in_changes_between_members_as_percent_of_their_mean_size": 37.2}, "B2GP-PLYP-D3(BJ) against ωB97M-V": {"on_each_member's_sign": {"agree": 4, "disagree": 0}, "on_each_pair's_order": {"agree": 6, "disagree": 0}, "mean_difference": -0.195, "mean_absolute_difference_as_percent_of_the_mean_size": 2.4, "mean_absolute_difference_in_changes_between_members_as_percent_of_their_mean_size": 8.7}, "CCSD(T) against ωB97M-V": {"on_each_member's_sign": {"agree": 4, "disagree": 0}, "on_each_pair's_order": {"agree": 6, "disagree": 0}, "mean_difference": -0.07, "mean_absolute_difference_as_percent_of_the_mean_size": 0.9, "mean_absolute_difference_in_changes_between_members_as_percent_of_their_mean_size": 5.3}}}, {"quantity": "the adiabatic ionisation energy, in eV", "methods_and_checks": ["Single points in PySCF, in a triple-zeta basis with diffuse functions (quadruple zeta for CCSD(T)), on ωB97X-D3(BJ) structures, with a shared spin–orbit shift and, unless the value is vertical, zero-point energy. A member may never have been made. Each ion has the lowest form that any start reached. Other isomers weren't searched for, and may lie lower. The check that follows covers only the members that are marked as within it. On 23 measured adiabatic ionisation energies of transition metals' compounds (small oxides, carbonyls, Cp compounds and three monofluorides), ωB97M-V is off by a mean of 0.22 eV (2.9%), which passes the limit of 5% that was set beforehand, as do its trends."], "members": [{"member": "TaO", "ωB97M-V": 8.08, "PBE0-D3(BJ)": 7.8, "r²SCAN-D4": 7.77, "B2GP-PLYP-D3(BJ)": 7.89, "CCSD(T)": 8.0}, {"member": "TaO(NH2)", "note": "In ωB97M-V, TaO(NH2) is a mixture of spins (⟨S²⟩ is 0.21, against 0.00 for a pure singlet), and no energy is corrected for that.", "ωB97M-V": 7.28, "PBE0-D3(BJ)": 7.11, "r²SCAN-D4": 7.06, "B2GP-PLYP-D3(BJ)": 7.05, "CCSD(T)": 7.28}, {"member": "TaO(NH2)2", "ωB97M-V": 7.13, "PBE0-D3(BJ)": 7.07, "r²SCAN-D4": 7.07, "B2GP-PLYP-D3(BJ)": 7.0, "CCSD(T)": 7.09}, {"member": "TaO(NH2)3", "ωB97M-V": 9.02, "PBE0-D3(BJ)": 8.79, "r²SCAN-D4": 8.62, "B2GP-PLYP-D3(BJ)": 8.92, "CCSD(T)": 8.98}], "agreement": {"margin": 0.05, "all methods": {"on_each_member's_sign": {"agree": 4, "disagree": 0}, "on_each_pair's_order": {"agree": 5, "disagree": 0, "too_close_to_tell": 1}}, "PBE0-D3(BJ) against ωB97M-V": {"on_each_member's_sign": {"agree": 4, "disagree": 0}, "on_each_pair's_order": {"agree": 5, "disagree": 0, "too_close_to_tell": 1}, "mean_difference": -0.185, "mean_absolute_difference_as_percent_of_the_mean_size": 2.3, "mean_absolute_difference_in_changes_between_members_as_percent_of_their_mean_size": 11.1}, "r²SCAN-D4 against ωB97M-V": {"on_each_member's_sign": {"agree": 4, "disagree": 0}, "on_each_pair's_order": {"agree": 5, "disagree": 0, "too_close_to_tell": 1}, "mean_difference": -0.248, "mean_absolute_difference_as_percent_of_the_mean_size": 3.1, "mean_absolute_difference_in_changes_between_members_as_percent_of_their_mean_size": 17.2}, "B2GP-PLYP-D3(BJ) against ωB97M-V": {"on_each_member's_sign": {"agree": 4, "disagree": 0}, "on_each_pair's_order": {"agree": 5, "disagree": 0, "too_close_to_tell": 1}, "mean_difference": -0.163, "mean_absolute_difference_as_percent_of_the_mean_size": 2.1, "mean_absolute_difference_in_changes_between_members_as_percent_of_their_mean_size": 7.0}, "CCSD(T) against ωB97M-V": {"on_each_member's_sign": {"agree": 4, "disagree": 0}, "on_each_pair's_order": {"agree": 6, "disagree": 0}, "mean_difference": -0.04, "mean_absolute_difference_as_percent_of_the_mean_size": 0.5, "mean_absolute_difference_in_changes_between_members_as_percent_of_their_mean_size": 3.7}}}, {"quantity": "the adiabatic electron affinity, in eV"}, {"quantity": "the peak of the total cross section for ionisation by electrons, in Å²", "methods_and_checks": ["The binary-encounter-Bethe (BEB) model, on PySCF's Hartree–Fock orbitals with its threshold moved to DFT's ionisation energy, or on G₀W₀'s levels from ωB97X-D3(BJ). Both have core potentials beyond Ne. On 1 measured peak cross section of a transition metal's compound, BEB on Hartree–Fock's levels is off by 0.30 Å² (2.0%), but that is too few to judge."], "members": [{"member": "TaO", "BEB on Hartree–Fock's levels": 6.6, "BEB on G₀W₀'s levels": 7.53}, {"member": "TaO(NH2)", "note": "In ωB97M-V, TaO(NH2) is a mixture of spins (⟨S²⟩ is 0.21, against 0.00 for a pure singlet), and no energy is corrected for that.", "BEB on Hartree–Fock's levels": 8.98, "BEB on G₀W₀'s levels": 10.1}, {"member": "TaO(NH2)2", "BEB on Hartree–Fock's levels": 10.9, "BEB on G₀W₀'s levels": 12.6}, {"member": "TaO(NH2)3", "BEB on Hartree–Fock's levels": 13.0, "BEB on G₀W₀'s levels": 15.1}], "agreement": {"BEB on G₀W₀'s levels against BEB on Hartree–Fock's levels": {"on_each_member's_sign": {"agree": 4, "disagree": 0}, "on_each_pair's_order": {"agree": 6, "disagree": 0}, "mean_difference": 1.46, "mean_absolute_difference_as_percent_of_the_mean_size": 14.8, "mean_absolute_difference_in_changes_between_members_as_percent_of_their_mean_size": 19.4}}}, {"quantity": "the mean static electronic polarisability, in Å³", "methods_and_checks": ["ωB97M-V without its VV10 term, in PySCF, with all electrons in x2c-TZVPPall and diffuse functions. The polarisability is the electronic part alone, from the dipole in small static fields. The check that follows covers only the members that are marked as within it. On 16 measured polarisabilities (of hydrides, halides, three metallocenes and OsO4), ωB97M-V is off by a mean of 0.31 Å³ (3.6%), which passes the limit of 6% that was set beforehand, as do its trends."], "members": [{"member": "TaO", "ωB97M-V": 10.7}, {"member": "TaO(NH2)", "note": "In ωB97M-V, TaO(NH2) is a mixture of spins (⟨S²⟩ is 0.21, against 0.00 for a pure singlet), and no energy is corrected for that.", "ωB97M-V": 11.8}, {"member": "TaO(NH2)2", "ωB97M-V": 9.83}, {"member": "TaO(NH2)3", "ωB97M-V": 10.6}]}]}